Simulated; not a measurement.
{"material": "amorphous Ca₀.₉Hf₀.₁O₁.₁ on GaN", "family": "amorphous insulators on GaN and silicon carbide", "design": {"channel": "GaN", "host": "Ca", "guest": "Hf", "share": 0.1, "nitrogen": 0}, "what": "one periodic stack of amorphous Ca₀.₉Hf₀.₁O₁.₁ and GaN(0001), with two interfaces", "formula": "Ca50Ga120Hf5H18N120O69", "method": "Quenched from the melt with the learned potential PET-MAD, and partly relaxed in r²SCAN with the channel's inner planes held. The barriers use this stack's line-up, HSE06 edges for the channel, and dielectric-dependent PBE0 edges for the vibrating glass. The channel is two mirrored halves, whose backs are capped with hydrogen and face each other across a gap.", "check_against_measurements": {"summary": "Barriers for holes were compared with 18 photoemission values from three groups, mostly of simple oxides on GaN. A change of insulator within one group's values was 0.63 eV off, against 1.03 eV for predicting no change, but among the metal oxides alone it was hardly better than predicting no change. Barriers for electrons failed the same check (1.6 eV off, no better than no change), and oxynitrides, the interface's own dipole and the other properties are unchecked.", "properties": {"barrier for holes": {"bar": "missed, with an error in a change of 0.63 eV, where 0.5 was allowed and predicting no change gives 1.03", "least_change_taken_as_resolved": "0.65 eV"}}, "failed": {"barrier for electrons": "an error in a change of 1.63 eV, against a bar of 0.50 and 1.60 for predicting no change"}}, "known_limit": "Against 12 measured cases on GaN and SiC, ten of this method's conduction edges were within about 0.8 eV, as often high as low. MgO's was about 3 eV too low, and that of an oxide of Al and Ti 1.5 eV too high. So a change in the barrier for electrons between insulators was no better than predicting none.", "caveats": ["By our own rule, a cell is partly crystallised if its cations' strongest Bragg peak is over half a perfect crystal's. Glassy ones have 0.15 to 0.4 of it, and some lie between.", "The hybrid's gaps of these glasses can miss those of real films by about 2 eV either way. Silica's is 9.9 eV against a measured 8.9 (Afanas'ev and Stesmans, 2000), and MgO's barriers on GaN are 2.3 eV for holes and 0.1 for electrons, against a measured 1.2 and 2.8 (Supardan and colleagues, 2019)."], "quench_ps": 13.8, "partly_crystallised": false, "strongest_bragg_peak_of_the_cations": 0.206, "barriers_ev": {"electrons": 1.135, "holes": 0.625}, "r2scan_gap_at_one_k_point_ev": 1.786, "largest_force_left_ev_angstrom": 0.13, "structure_from_learned_potential": {"lattice_angstrom": [[9.567, 5.524, 0.0], [-9.567, 5.524, 0.0], [0.0, 0.0, 52.516]], "sites_fractional": [["Ga", 0.0036, 0.4998, 0.5368], ["Ga", 0.1707, 0.8324, 0.5345], ["Ga", 0.9984, 0.9977, 0.5354], ["Ga", 0.1675, 0.3333, 0.5269], ["Ga", 0.3294, 0.6613, 0.5356], ["Ga", 0.3357, 0.1655, 0.5353], ["Ga", 0.4985, 0.4966, 0.5346], ["Ga", 0.6693, 0.8338, 0.5322], ["Ga", 0.5016, 0.0008, 0.534], ["Ga", 0.666, 0.3338, 0.5345], ["Ga", 0.8339, 0.6663, 0.5338], ["Ga", 0.8363, 0.1657, 0.5362], ["N", 0.1659, 0.6644, 0.5223], ["N", 0.3346, 0.0009, 0.522], ["N", 0.168, 0.1649, 0.5227], ["N", 0.3351, 0.4994, 0.5213], ["N", 0.4973, 0.8307, 0.5223], ["N", 0.4987, 0.331, 0.5219], ["N", 0.6645, 0.6624, 0.5216], ["N", 0.8373, 0.0028, 0.5216], ["N", 0.6707, 0.1679, 0.5228], ["N", 0.8359, 0.4982, 0.5228], ["N", 0.0034, 0.8345, 0.5224], ["N", 0.9998, 0.3327, 0.5222], ["Ga", 0.1663, 0.6661, 0.4853], ["Ga", 0.3335, 0.9999, 0.4849], ["Ga", 0.1669, 0.1641, 0.4844], ["Ga", 0.3359, 0.5024, 0.484], ["Ga", 0.4992, 0.833, 0.4851], ["Ga", 0.5, 0.3329, 0.485], ["Ga", 0.6666, 0.6658, 0.4847], ["Ga", 0.8343, 0.0011, 0.4848], ["Ga", 0.6673, 0.1669, 0.4854], ["Ga", 0.8339, 0.4997, 0.4854], ["Ga", 0.0006, 0.8334, 0.4852], ["Ga", 0.9974, 0.3334, 0.4844], ["N", 0.0, 0.5, 0.4726], ["N", 0.1667, 0.8333, 0.4726], ["N", 0.0, 0.0, 0.4726], ["N", 0.1667, 0.3333, 0.4726], ["N", 0.3333, 0.6667, 0.4726], ["N", 0.3333, 0.1667, 0.4726], ["N", 0.5, 0.5, 0.4726], ["N", 0.6667, 0.8333, 0.4726], ["N", 0.5, 0.0, 0.4726], ["N", 0.6667, 0.3333, 0.4726], ["N", 0.8333, 0.6667, 0.4726], ["N", 0.8333, 0.1667, 0.4726], ["Ga", 0.0, 0.5, 0.4354], ["Ga", 0.1667, 0.8333, 0.4354], ["Ga", 0.0, 0.0, 0.4354], ["Ga", 0.1667, 0.3333, 0.4354], ["Ga", 0.3333, 0.6667, 0.4354], ["Ga", 0.3333, 0.1667, 0.4354], ["Ga", 0.5, 0.5, 0.4354], ["Ga", 0.6667, 0.8333, 0.4354], ["Ga", 0.5, 0.0, 0.4354], ["Ga", 0.6667, 0.3333, 0.4354], ["Ga", 0.8333, 0.6667, 0.4354], ["Ga", 0.8333, 0.1667, 0.4354], ["N", 0.1667, 0.6667, 0.4232], ["N", 0.3333, 1.0, 0.4232], ["N", 0.1667, 0.1667, 0.4232], ["N", 0.3333, 0.5, 0.4232], ["N", 0.5, 0.8333, 0.4232], ["N", 0.5, 0.3333, 0.4232], ["N", 0.6667, 0.6667, 0.4232], ["N", 0.8333, 1.0, 0.4232], ["N", 0.6667, 0.1667, 0.4232], ["N", 0.8333, 0.5, 0.4232], ["N", 0.0, 0.8333, 0.4232], ["N", 1.0, 0.3333, 0.4232], ["Ga", 0.1667, 0.6667, 0.3859], ["Ga", 0.3333, 1.0, 0.3859], ["Ga", 0.1667, 0.1667, 0.3859], ["Ga", 0.3333, 0.5, 0.3859], ["Ga", 0.5, 0.8333, 0.3859], ["Ga", 0.5, 0.3333, 0.3859], ["Ga", 0.6667, 0.6667, 0.3859], ["Ga", 0.8333, 1.0, 0.3859], ["Ga", 0.6667, 0.1667, 0.3859], ["Ga", 0.8333, 0.5, 0.3859], ["Ga", 0.0, 0.8333, 0.3859], ["Ga", 1.0, 0.3333, 0.3859], ["N", 0.0, 0.5, 0.3737], ["N", 0.1667, 0.8333, 0.3737], ["N", 0.0, 0.0, 0.3737], ["N", 0.1667, 0.3333, 0.3737], ["N", 0.3333, 0.6667, 0.3737], ["N", 0.3333, 0.1667, 0.3737], ["N", 0.5, 0.5, 0.3737], ["N", 0.6667, 0.8333, 0.3737], ["N", 0.5, 0.0, 0.3737], ["N", 0.6667, 0.3333, 0.3737], ["N", 0.8333, 0.6667, 0.3737], ["N", 0.8333, 0.1667, 0.3737], ["Ga", 0.0, 0.5, 0.3364], ["Ga", 0.1667, 0.8333, 0.3364], ["Ga", 0.0, 0.0, 0.3364], ["Ga", 0.1667, 0.3333, 0.3364], ["Ga", 0.3333, 0.6667, 0.3364], ["Ga", 0.3333, 0.1667, 0.3364], ["Ga", 0.5, 0.5, 0.3364], ["Ga", 0.6667, 0.8333, 0.3364], ["Ga", 0.5, 0.0, 0.3364], ["Ga", 0.6667, 0.3333, 0.3364], ["Ga", 0.8333, 0.6667, 0.3364], ["Ga", 0.8333, 0.1667, 0.3364], ["N", 0.1667, 0.6667, 0.3243], ["N", 0.3333, 1.0, 0.3243], ["N", 0.1667, 0.1667, 0.3243], ["N", 0.3333, 0.5, 0.3243], ["N", 0.5, 0.8333, 0.3243], ["N", 0.5, 0.3333, 0.3243], ["N", 0.6667, 0.6667, 0.3243], ["N", 0.8333, 1.0, 0.3243], ["N", 0.6667, 0.1667, 0.3243], ["N", 0.8333, 0.5, 0.3243], ["N", 0.0, 0.8333, 0.3243], ["N", 1.0, 0.3333, 0.3243], ["H", 0.3333, 1.0, 0.3048], ["H", 0.1667, 0.1667, 0.3048], ["H", 0.3333, 0.5, 0.3048], ["H", 0.5, 0.8333, 0.3048], ["H", 0.6667, 0.6667, 0.3048], ["H", 0.6667, 0.1667, 0.3048], ["H", 0.8333, 0.5, 0.3048], ["H", 0.0, 0.8333, 0.3048], ["H", 1.0, 0.3333, 0.3048], ["Ga", 0.0009, 0.4941, 0.9981], ["Ga", 0.1668, 0.8355, 0.0074], ["Ga", 0.9946, 0.0164, 0.9981], ["Ga", 0.1843, 0.3398, 0.9989], ["Ga", 0.3404, 0.6727, 0.0025], ["Ga", 0.3231, 0.155, 0.9988], ["Ga", 0.5032, 0.5014, 0.0075], ["Ga", 0.6656, 0.8307, 0.9991], ["Ga", 0.5046, 0.0007, 0.9971], ["Ga", 0.6608, 0.332, 0.9978], ["Ga", 0.8441, 0.6715, 0.997], ["Ga", 0.833, 0.1751, 0.9989], ["N", 0.1653, 0.6658, 0.0121], ["N", 0.3379, 0.9989, 0.0125], ["N", 0.167, 0.1675, 0.0125], ["N", 0.3391, 0.5065, 0.0142], ["N", 0.5058, 0.8387, 0.013], ["N", 0.4915, 0.3272, 0.0121], ["N", 0.675, 0.6673, 0.0117], ["N", 0.8259, 0.002, 0.0119], ["N", 0.6637, 0.1705, 0.0118], ["N", 0.8349, 0.4999, 0.0104], ["N", 0.0016, 0.8435, 0.0114], ["N", 0.0103, 0.3349, 0.0114], ["Ga", 0.1656, 0.6641, 0.0501], ["Ga", 0.3369, 0.0021, 0.05], ["Ga", 0.1664, 0.1666, 0.0491], ["Ga", 0.3318, 0.4996, 0.0509], ["Ga", 0.5021, 0.8357, 0.0494], ["Ga", 0.4993, 0.3302, 0.0498], ["Ga", 0.6701, 0.6694, 0.0498], ["Ga", 0.8324, 0.001, 0.0489], ["Ga", 0.6665, 0.167, 0.0486], ["Ga", 0.8334, 0.4996, 0.0481], ["Ga", 0.9978, 0.8351, 0.0495], ["Ga", 0.0012, 0.3329, 0.0486], ["N", 0.0, 0.5, 0.0616], ["N", 0.1667, 0.8333, 0.0616], ["N", 0.0, 0.0, 0.0616], ["N", 0.1667, 0.3333, 0.0616], ["N", 0.3333, 0.6667, 0.0616], ["N", 0.3333, 0.1667, 0.0616], ["N", 0.5, 0.5, 0.0616], ["N", 0.6667, 0.8333, 0.0616], ["N", 0.5, 0.0, 0.0616], ["N", 0.6667, 0.3333, 0.0616], ["N", 0.8333, 0.6667, 0.0616], ["N", 0.8333, 0.1667, 0.0616], ["Ga", 0.0, 0.5, 0.0989], ["Ga", 0.1667, 0.8333, 0.0989], ["Ga", 0.0, 0.0, 0.0989], ["Ga", 0.1667, 0.3333, 0.0989], ["Ga", 0.3333, 0.6667, 0.0989], ["Ga", 0.3333, 0.1667, 0.0989], ["Ga", 0.5, 0.5, 0.0989], ["Ga", 0.6667, 0.8333, 0.0989], ["Ga", 0.5, 0.0, 0.0989], ["Ga", 0.6667, 0.3333, 0.0989], ["Ga", 0.8333, 0.6667, 0.0989], ["Ga", 0.8333, 0.1667, 0.0989], ["N", 0.1667, 0.6667, 0.1111], ["N", 0.3333, 1.0, 0.1111], ["N", 0.1667, 0.1667, 0.1111], ["N", 0.3333, 0.5, 0.1111], ["N", 0.5, 0.8333, 0.1111], ["N", 0.5, 0.3333, 0.1111], ["N", 0.6667, 0.6667, 0.1111], ["N", 0.8333, 1.0, 0.1111], ["N", 0.6667, 0.1667, 0.1111], ["N", 0.8333, 0.5, 0.1111], ["N", 0.0, 0.8333, 0.1111], ["N", 1.0, 0.3333, 0.1111], ["Ga", 0.1667, 0.6667, 0.1484], ["Ga", 0.3333, 1.0, 0.1484], ["Ga", 0.1667, 0.1667, 0.1484], ["Ga", 0.3333, 0.5, 0.1484], ["Ga", 0.5, 0.8333, 0.1484], ["Ga", 0.5, 0.3333, 0.1484], ["Ga", 0.6667, 0.6667, 0.1484], ["Ga", 0.8333, 1.0, 0.1484], ["Ga", 0.6667, 0.1667, 0.1484], ["Ga", 0.8333, 0.5, 0.1484], ["Ga", 0.0, 0.8333, 0.1484], ["Ga", 1.0, 0.3333, 0.1484], ["N", 0.0, 0.5, 0.1606], ["N", 0.1667, 0.8333, 0.1606], ["N", 0.0, 0.0, 0.1606], ["N", 0.1667, 0.3333, 0.1606], ["N", 0.3333, 0.6667, 0.1606], ["N", 0.3333, 0.1667, 0.1606], ["N", 0.5, 0.5, 0.1606], ["N", 0.6667, 0.8333, 0.1606], ["N", 0.5, 0.0, 0.1606], ["N", 0.6667, 0.3333, 0.1606], ["N", 0.8333, 0.6667, 0.1606], ["N", 0.8333, 0.1667, 0.1606], ["Ga", 0.0, 0.5, 0.1978], ["Ga", 0.1667, 0.8333, 0.1978], ["Ga", 0.0, 0.0, 0.1978], ["Ga", 0.1667, 0.3333, 0.1978], ["Ga", 0.3333, 0.6667, 0.1978], ["Ga", 0.3333, 0.1667, 0.1978], ["Ga", 0.5, 0.5, 0.1978], ["Ga", 0.6667, 0.8333, 0.1978], ["Ga", 0.5, 0.0, 0.1978], ["Ga", 0.6667, 0.3333, 0.1978], ["Ga", 0.8333, 0.6667, 0.1978], ["Ga", 0.8333, 0.1667, 0.1978], ["N", 0.1667, 0.6667, 0.21], ["N", 0.3333, 1.0, 0.21], ["N", 0.1667, 0.1667, 0.21], ["N", 0.3333, 0.5, 0.21], ["N", 0.5, 0.8333, 0.21], ["N", 0.5, 0.3333, 0.21], ["N", 0.6667, 0.6667, 0.21], ["N", 0.8333, 1.0, 0.21], ["N", 0.6667, 0.1667, 0.21], ["N", 0.8333, 0.5, 0.21], ["N", 0.0, 0.8333, 0.21], ["N", 1.0, 0.3333, 0.21], ["H", 0.3333, 1.0, 0.2294], ["H", 0.1667, 0.1667, 0.2294], ["H", 0.3333, 0.5, 0.2294], ["H", 0.5, 0.8333, 0.2294], ["H", 0.6667, 0.6667, 0.2294], ["H", 0.6667, 0.1667, 0.2294], ["H", 0.8333, 0.5, 0.2294], ["H", 0.0, 0.8333, 0.2294], ["H", 1.0, 0.3333, 0.2294], ["O", 0.8503, 0.1722, 0.5712], ["Ca", 0.0195, 0.3036, 0.7375], ["O", 0.6298, 0.2718, 0.6714], ["Ca", 0.4314, 0.5468, 0.6322], ["O", 0.0457, 0.4643, 0.7658], ["O", 0.1848, 0.7194, 0.8715], ["Ca", 0.4946, 0.8146, 0.5855], ["Ca", 0.7065, 0.01, 0.9465], ["O", 0.3169, 0.2521, 0.6817], ["Ca", 0.679, 0.1826, 0.5921], ["Ca", 0.659, 0.663, 0.589], ["O", 0.89, 0.6989, 0.963], ["Ca", 0.0898, 0.9501, 0.9468], ["Ca", 0.4163, 0.1831, 0.6508], ["O", 0.3541, 0.6811, 0.9685], ["Ca", 0.4832, 0.8461, 0.6502], ["O", 0.5311, 0.5544, 0.9285], ["Ca", 0.8255, 0.4792, 0.9449], ["Ca", 0.9354, 0.3733, 0.6892], ["Ca", 0.1501, 0.503, 0.8755], ["O", 0.1919, 0.9891, 0.617], ["Hf", 0.3981, 0.1604, 0.869], ["O", 0.3709, 0.3387, 0.8], ["Ca", 0.2859, 0.8879, 0.7097], ["O", 0.3548, 0.4972, 0.8702], ["Ca", 0.9911, 0.5047, 0.8043], ["O", 0.5102, 0.9926, 0.9628], ["O", 0.9689, 0.8948, 0.6748], ["O", 0.6816, 0.8409, 0.5664], ["Ca", 0.1879, 0.6806, 0.9469], ["O", 0.6481, 0.3352, 0.5697], ["Ca", 0.9078, 0.7033, 0.7049], ["Hf", 0.3335, 0.2599, 0.7653], ["Ca", 0.3194, 0.4363, 0.7053], ["O", 0.1521, 0.5014, 0.832], ["O", 0.6023, 0.7804, 0.6195], ["O", 0.3471, 0.3139, 0.6211], ["O", 0.8658, 0.6376, 0.7492], ["O", 0.248, 0.3647, 0.9658], ["O", 0.149, 0.4899, 0.7094], ["Hf", 0.3408, 0.9904, 0.5939], ["O", 0.3355, 0.1631, 0.571], ["O", 0.5788, 0.8503, 0.9166], ["O", 0.3022, 0.117, 0.9646], ["O", 0.3034, 0.8233, 0.7502], ["Ca", 0.3045, 0.4116, 0.9073], ["Ca", 0.0023, 0.335, 0.6039], ["Ca", 0.5972, 0.4788, 0.8905], ["O", 0.6539, 0.9318, 0.6795], ["Ca", 0.2076, 0.0073, 0.8169], ["O", 0.8168, 0.5856, 0.9082], ["Ca", 0.1136, 0.0767, 0.7028], ["O", 0.5468, 0.3433, 0.8569], ["Ca", 0.6501, 0.1145, 0.6971], ["O", 0.6609, 0.566, 0.7048], ["O", 0.4922, 0.1665, 0.6118], ["O", 0.9704, 0.583, 0.6753], ["O", 0.4536, 0.0513, 0.8907], ["O", 0.9782, 0.0488, 0.9645], ["O", 0.1922, 0.8404, 0.5698], ["O", 0.407, 0.0753, 0.8343], ["Ca", 0.784, 0.4658, 0.6473], ["Ca", 0.5616, 0.2987, 0.8159], ["O", 0.4061, 0.6077, 0.6709], ["O", 0.2023, 0.1268, 0.8568], ["Ca", 0.4521, 0.0409, 0.7582], ["O", 0.989, 0.1363, 0.6231], ["O", 0.7607, 0.3691, 0.7972], ["O", 0.292, 0.8373, 0.6688], ["O", 0.8261, 0.3384, 0.6194], ["Ca", 0.6378, 0.5769, 0.7466], ["Ca", 0.5843, 0.7186, 0.6977], ["Ca", 0.1751, 0.6448, 0.5988], ["O", 0.2983, 0.6188, 0.918], ["Ca", 0.4153, 0.0678, 0.9329], ["O", 0.8131, 0.2744, 0.7238], ["O", 0.203, 0.262, 0.7394], ["O", 0.522, 0.336, 0.7513], ["Ca", 0.0905, 0.8052, 0.7618], ["O", 0.6266, 0.355, 0.9646], ["O", 0.5003, 0.0064, 0.5693], ["Ca", 0.2603, 0.6098, 0.7471], ["O", 0.3637, 0.8515, 0.6137], ["Hf", 0.4942, 0.3366, 0.5936], ["Ca", 0.1644, 0.1543, 0.5978], ["Hf", 0.4767, 0.6925, 0.9396], ["O", 0.8284, 0.2095, 0.9651], ["Ca", 0.381, 0.8279, 0.8947], ["O", 0.1887, 0.4834, 0.6305], ["Ca", 0.7794, 0.744, 0.9314], ["Ca", 0.0361, 0.7622, 0.8945], ["Ca", 0.1636, 0.2824, 0.6521], ["O", 0.8346, 0.6718, 0.5684], ["O", 0.9692, 0.9128, 0.9096], ["O", 0.457, 0.608, 0.7342], ["Ca", 0.8154, 0.4173, 0.7558], ["O", 0.3207, 0.6352, 0.5696], ["O", 0.0161, 0.4939, 0.9633], ["O", 0.6539, 0.8009, 0.9643], ["Ca", 0.5368, 0.3187, 0.7052], ["O", 0.0044, 0.2035, 0.6839], ["O", 0.4709, 0.0907, 0.7185], ["Ca", 0.0373, 0.2888, 0.9478], ["O", 0.009, 0.488, 0.5713], ["O", 0.0061, 0.0058, 0.5703], ["O", 0.1143, 0.7738, 0.8075], ["Ca", 0.4304, 0.3412, 0.9504], ["O", 0.2762, 0.0676, 0.7752], ["O", 0.6375, 0.4898, 0.6156], ["O", 0.991, 0.668, 0.6181], ["O", 0.4841, 0.4762, 0.5697], ["O", 0.4029, 0.2663, 0.9069], ["O", 0.2102, 0.8598, 0.9252], ["Ca", 0.2831, 0.3889, 0.8346], ["Ca", 0.0411, 0.0984, 0.8862], ["Ca", 0.0133, 0.8274, 0.5903], ["O", 0.1019, 0.8939, 0.7226], ["Ca", 0.8322, 0.9956, 0.5926], ["O", 0.0705, 0.2918, 0.9039], ["Ca", 0.1946, 0.6047, 0.6691], ["Ca", 0.088, 0.8137, 0.6511], ["Ca", 0.8642, 0.0061, 0.6607], ["Ca", 0.2524, 0.7413, 0.8319], ["Ca", 0.8405, 0.504, 0.5912]]}, "structure_after_r2scan": {"lattice_angstrom": [[9.567, 5.524, 0.0], [-9.567, 5.524, 0.0], [0.0, 0.0, 52.516]], "sites_fractional": [["Ga", 0.0031, 0.5004, 0.5368], ["Ga", 0.1705, 0.8329, 0.5346], ["Ga", 0.9982, 0.9984, 0.5354], ["Ga", 0.1674, 0.334, 0.5275], ["Ga", 0.3287, 0.6617, 0.5355], ["Ga", 0.3353, 0.1661, 0.5355], ["Ga", 0.4985, 0.4971, 0.5348], ["Ga", 0.6687, 0.834, 0.5327], ["Ga", 0.5009, 0.0012, 0.5342], ["Ga", 0.6649, 0.3338, 0.5348], ["Ga", 0.8332, 0.6668, 0.5339], ["Ga", 0.8355, 0.1664, 0.5362], ["N", 0.1654, 0.665, 0.5222], ["N", 0.3343, 0.0016, 0.5221], ["N", 0.1679, 0.1655, 0.5227], ["N", 0.3352, 0.4998, 0.5214], ["N", 0.4973, 0.8317, 0.5224], ["N", 0.4983, 0.3315, 0.522], ["N", 0.6643, 0.6633, 0.5217], ["N", 0.8365, 0.0031, 0.5218], ["N", 0.6698, 0.1683, 0.5229], ["N", 0.835, 0.4985, 0.5229], ["N", 0.003, 0.8348, 0.5225], ["N", 0.9997, 0.3333, 0.5223], ["Ga", 0.1662, 0.6663, 0.4854], ["Ga", 0.3335, 0.0, 0.4851], ["Ga", 0.1669, 0.1644, 0.4846], ["Ga", 0.3359, 0.5024, 0.4842], ["Ga", 0.4992, 0.8332, 0.4853], ["Ga", 0.5, 0.3331, 0.4851], ["Ga", 0.6665, 0.666, 0.4849], ["Ga", 0.8341, 0.001, 0.485], ["Ga", 0.6672, 0.167, 0.4855], ["Ga", 0.8337, 0.4997, 0.4856], ["Ga", 0.0006, 0.8334, 0.4853], ["Ga", 0.9975, 0.3335, 0.4847], ["N", 0.0, 0.5, 0.4726], ["N", 0.1667, 0.8333, 0.4726], ["N", 0.0, 0.0, 0.4726], ["N", 0.1667, 0.3333, 0.4726], ["N", 0.3333, 0.6667, 0.4726], ["N", 0.3333, 0.1667, 0.4726], ["N", 0.5, 0.5, 0.4726], ["N", 0.6667, 0.8333, 0.4726], ["N", 0.5, 0.0, 0.4726], ["N", 0.6667, 0.3333, 0.4726], ["N", 0.8333, 0.6667, 0.4726], ["N", 0.8333, 0.1667, 0.4726], ["Ga", 0.0, 0.5, 0.4354], ["Ga", 0.1667, 0.8333, 0.4354], ["Ga", 0.0, 0.0, 0.4354], ["Ga", 0.1667, 0.3333, 0.4354], ["Ga", 0.3333, 0.6667, 0.4354], ["Ga", 0.3333, 0.1667, 0.4354], ["Ga", 0.5, 0.5, 0.4354], ["Ga", 0.6667, 0.8333, 0.4354], ["Ga", 0.5, 0.0, 0.4354], ["Ga", 0.6667, 0.3333, 0.4354], ["Ga", 0.8333, 0.6667, 0.4354], ["Ga", 0.8333, 0.1667, 0.4354], ["N", 0.1667, 0.6667, 0.4232], ["N", 0.3333, 1.0, 0.4232], ["N", 0.1667, 0.1667, 0.4232], ["N", 0.3333, 0.5, 0.4232], ["N", 0.5, 0.8333, 0.4232], ["N", 0.5, 0.3333, 0.4232], ["N", 0.6667, 0.6667, 0.4232], ["N", 0.8333, 1.0, 0.4232], ["N", 0.6667, 0.1667, 0.4232], ["N", 0.8333, 0.5, 0.4232], ["N", 0.0, 0.8333, 0.4232], ["N", 1.0, 0.3333, 0.4232], ["Ga", 0.1667, 0.6667, 0.3859], ["Ga", 0.3333, 1.0, 0.3859], ["Ga", 0.1667, 0.1667, 0.3859], ["Ga", 0.3333, 0.5, 0.3859], ["Ga", 0.5, 0.8333, 0.3859], ["Ga", 0.5, 0.3333, 0.3859], ["Ga", 0.6667, 0.6667, 0.3859], ["Ga", 0.8333, 1.0, 0.3859], ["Ga", 0.6667, 0.1667, 0.3859], ["Ga", 0.8333, 0.5, 0.3859], ["Ga", 0.0, 0.8333, 0.3859], ["Ga", 1.0, 0.3333, 0.3859], ["N", 0.0, 0.5, 0.3737], ["N", 0.1667, 0.8333, 0.3737], ["N", 0.0, 0.0, 0.3737], ["N", 0.1667, 0.3333, 0.3737], ["N", 0.3333, 0.6667, 0.3737], ["N", 0.3333, 0.1667, 0.3737], ["N", 0.5, 0.5, 0.3737], ["N", 0.6667, 0.8333, 0.3737], ["N", 0.5, 0.0, 0.3737], ["N", 0.6667, 0.3333, 0.3737], ["N", 0.8333, 0.6667, 0.3737], ["N", 0.8333, 0.1667, 0.3737], ["Ga", 0.0, 0.5, 0.3364], ["Ga", 0.1667, 0.8333, 0.3364], ["Ga", 0.0, 0.0, 0.3364], ["Ga", 0.1667, 0.3333, 0.3364], ["Ga", 0.3333, 0.6667, 0.3364], ["Ga", 0.3333, 0.1667, 0.3364], ["Ga", 0.5, 0.5, 0.3364], ["Ga", 0.6667, 0.8333, 0.3364], ["Ga", 0.5, 0.0, 0.3364], ["Ga", 0.6667, 0.3333, 0.3364], ["Ga", 0.8333, 0.6667, 0.3364], ["Ga", 0.8333, 0.1667, 0.3364], ["N", 0.1667, 0.6667, 0.3243], ["N", 0.3333, 1.0, 0.3243], ["N", 0.1667, 0.1667, 0.3243], ["N", 0.3333, 0.5, 0.3243], ["N", 0.5, 0.8333, 0.3243], ["N", 0.5, 0.3333, 0.3243], ["N", 0.6667, 0.6667, 0.3243], ["N", 0.8333, 1.0, 0.3243], ["N", 0.6667, 0.1667, 0.3243], ["N", 0.8333, 0.5, 0.3243], ["N", 0.0, 0.8333, 0.3243], ["N", 1.0, 0.3333, 0.3243], ["H", 0.3333, 1.0, 0.3048], ["H", 0.1667, 0.1667, 0.3048], ["H", 0.3333, 0.5, 0.3048], ["H", 0.5, 0.8333, 0.3048], ["H", 0.6667, 0.6667, 0.3048], ["H", 0.6667, 0.1667, 0.3048], ["H", 0.8333, 0.5, 0.3048], ["H", 0.0, 0.8333, 0.3048], ["H", 1.0, 0.3333, 0.3048], ["Ga", 0.9967, 0.4978, 0.9974], ["Ga", 0.1651, 0.8355, 0.0078], ["Ga", 0.9937, 1.0, 0.997], ["Ga", 0.1744, 0.3328, 0.9976], ["Ga", 0.3376, 0.6698, 0.0018], ["Ga", 0.3243, 0.1576, 0.9998], ["Ga", 0.5018, 0.5027, 0.0086], ["Ga", 0.6645, 0.8322, 0.9985], ["Ga", 0.5031, 0.9987, 0.9979], ["Ga", 0.66, 0.3295, 0.9964], ["Ga", 0.8347, 0.6645, 0.9988], ["Ga", 0.8376, 0.1739, 0.9984], ["N", 0.1642, 0.6657, 0.0119], ["N", 0.3369, 0.999, 0.0128], ["N", 0.1615, 0.1627, 0.0119], ["N", 0.3332, 0.5006, 0.0133], ["N", 0.5029, 0.8355, 0.0129], ["N", 0.4948, 0.33, 0.0119], ["N", 0.6706, 0.6696, 0.0125], ["N", 0.8294, 0.0009, 0.0112], ["N", 0.6662, 0.1692, 0.011], ["N", 0.8296, 0.4946, 0.0111], ["N", 0.9973, 0.8346, 0.0124], ["N", 0.0086, 0.3386, 0.011], ["Ga", 0.1653, 0.6639, 0.0498], ["Ga", 0.3367, 0.0019, 0.0501], ["Ga", 0.1649, 0.166, 0.0486], ["Ga", 0.3303, 0.4989, 0.0504], ["Ga", 0.5018, 0.8352, 0.0493], ["Ga", 0.5002, 0.3304, 0.0497], ["Ga", 0.6699, 0.6704, 0.0501], ["Ga", 0.8329, 0.0009, 0.0483], ["Ga", 0.6673, 0.1674, 0.0482], ["Ga", 0.8326, 0.4982, 0.0482], ["Ga", 0.9973, 0.8344, 0.0498], ["Ga", 0.0011, 0.3337, 0.0483], ["N", 0.0, 0.5, 0.0616], ["N", 0.1667, 0.8333, 0.0616], ["N", 0.0, 0.0, 0.0616], ["N", 0.1667, 0.3333, 0.0616], ["N", 0.3333, 0.6667, 0.0616], ["N", 0.3333, 0.1667, 0.0616], ["N", 0.5, 0.5, 0.0616], ["N", 0.6667, 0.8333, 0.0616], ["N", 0.5, 0.0, 0.0616], ["N", 0.6667, 0.3333, 0.0616], ["N", 0.8333, 0.6667, 0.0616], ["N", 0.8333, 0.1667, 0.0616], ["Ga", 0.0, 0.5, 0.0989], ["Ga", 0.1667, 0.8333, 0.0989], ["Ga", 0.0, 0.0, 0.0989], ["Ga", 0.1667, 0.3333, 0.0989], ["Ga", 0.3333, 0.6667, 0.0989], ["Ga", 0.3333, 0.1667, 0.0989], ["Ga", 0.5, 0.5, 0.0989], ["Ga", 0.6667, 0.8333, 0.0989], ["Ga", 0.5, 0.0, 0.0989], ["Ga", 0.6667, 0.3333, 0.0989], ["Ga", 0.8333, 0.6667, 0.0989], ["Ga", 0.8333, 0.1667, 0.0989], ["N", 0.1667, 0.6667, 0.1111], ["N", 0.3333, 1.0, 0.1111], ["N", 0.1667, 0.1667, 0.1111], ["N", 0.3333, 0.5, 0.1111], ["N", 0.5, 0.8333, 0.1111], ["N", 0.5, 0.3333, 0.1111], ["N", 0.6667, 0.6667, 0.1111], ["N", 0.8333, 1.0, 0.1111], ["N", 0.6667, 0.1667, 0.1111], ["N", 0.8333, 0.5, 0.1111], ["N", 0.0, 0.8333, 0.1111], ["N", 1.0, 0.3333, 0.1111], ["Ga", 0.1667, 0.6667, 0.1484], ["Ga", 0.3333, 1.0, 0.1484], ["Ga", 0.1667, 0.1667, 0.1484], ["Ga", 0.3333, 0.5, 0.1484], ["Ga", 0.5, 0.8333, 0.1484], ["Ga", 0.5, 0.3333, 0.1484], ["Ga", 0.6667, 0.6667, 0.1484], ["Ga", 0.8333, 1.0, 0.1484], ["Ga", 0.6667, 0.1667, 0.1484], ["Ga", 0.8333, 0.5, 0.1484], ["Ga", 0.0, 0.8333, 0.1484], ["Ga", 1.0, 0.3333, 0.1484], ["N", 0.0, 0.5, 0.1606], ["N", 0.1667, 0.8333, 0.1606], ["N", 0.0, 0.0, 0.1606], ["N", 0.1667, 0.3333, 0.1606], ["N", 0.3333, 0.6667, 0.1606], ["N", 0.3333, 0.1667, 0.1606], ["N", 0.5, 0.5, 0.1606], ["N", 0.6667, 0.8333, 0.1606], ["N", 0.5, 0.0, 0.1606], ["N", 0.6667, 0.3333, 0.1606], ["N", 0.8333, 0.6667, 0.1606], ["N", 0.8333, 0.1667, 0.1606], ["Ga", 0.0, 0.5, 0.1978], ["Ga", 0.1667, 0.8333, 0.1978], ["Ga", 0.0, 0.0, 0.1978], ["Ga", 0.1667, 0.3333, 0.1978], ["Ga", 0.3333, 0.6667, 0.1978], ["Ga", 0.3333, 0.1667, 0.1978], ["Ga", 0.5, 0.5, 0.1978], ["Ga", 0.6667, 0.8333, 0.1978], ["Ga", 0.5, 0.0, 0.1978], ["Ga", 0.6667, 0.3333, 0.1978], ["Ga", 0.8333, 0.6667, 0.1978], ["Ga", 0.8333, 0.1667, 0.1978], ["N", 0.1667, 0.6667, 0.21], ["N", 0.3333, 1.0, 0.21], ["N", 0.1667, 0.1667, 0.21], ["N", 0.3333, 0.5, 0.21], ["N", 0.5, 0.8333, 0.21], ["N", 0.5, 0.3333, 0.21], ["N", 0.6667, 0.6667, 0.21], ["N", 0.8333, 1.0, 0.21], ["N", 0.6667, 0.1667, 0.21], ["N", 0.8333, 0.5, 0.21], ["N", 0.0, 0.8333, 0.21], ["N", 1.0, 0.3333, 0.21], ["H", 0.3333, 1.0, 0.2294], ["H", 0.1667, 0.1667, 0.2294], ["H", 0.3333, 0.5, 0.2294], ["H", 0.5, 0.8333, 0.2294], ["H", 0.6667, 0.6667, 0.2294], ["H", 0.6667, 0.1667, 0.2294], ["H", 0.8333, 0.5, 0.2294], ["H", 0.0, 0.8333, 0.2294], ["H", 1.0, 0.3333, 0.2294], ["O", 0.8479, 0.1745, 0.5712], ["Ca", 0.0216, 0.3229, 0.7423], ["O", 0.6328, 0.2819, 0.6725], ["Ca", 0.4297, 0.5497, 0.634], ["O", 0.0483, 0.488, 0.7689], ["O", 0.1921, 0.7553, 0.8719], ["Ca", 0.4913, 0.8144, 0.586], ["Ca", 0.7002, 0.0177, 0.945], ["O", 0.3173, 0.2642, 0.6824], ["Ca", 0.6754, 0.182, 0.5928], ["Ca", 0.6579, 0.6641, 0.59], ["O", 0.8393, 0.6647, 0.965], ["Ca", 0.1473, 0.0573, 0.9361], ["Ca", 0.4176, 0.1879, 0.6522], ["O", 0.3408, 0.6727, 0.9678], ["Ca", 0.4788, 0.8502, 0.6508], ["O", 0.5123, 0.5559, 0.9278], ["Ca", 0.811, 0.4955, 0.9414], ["Ca", 0.9359, 0.385, 0.6929], ["Ca", 0.1728, 0.5447, 0.8768], ["O", 0.1866, 0.9879, 0.6167], ["Hf", 0.3981, 0.1857, 0.8733], ["O", 0.3835, 0.3607, 0.8024], ["Ca", 0.2814, 0.8947, 0.7103], ["O", 0.3885, 0.5316, 0.8723], ["Ca", 0.0009, 0.5299, 0.8077], ["O", 0.5072, 0.9902, 0.9635], ["O", 0.97, 0.9075, 0.6754], ["O", 0.6788, 0.8406, 0.5669], ["Ca", 0.1892, 0.7154, 0.9483], ["O", 0.6459, 0.3341, 0.5699], ["Ca", 0.9074, 0.7145, 0.706], ["Hf", 0.3403, 0.2822, 0.7678], ["Ca", 0.3156, 0.4485, 0.7071], ["O", 0.1768, 0.5396, 0.8336], ["O", 0.5942, 0.7765, 0.6202], ["O", 0.3453, 0.3169, 0.6213], ["O", 0.8644, 0.6509, 0.7504], ["O", 0.2214, 0.3478, 0.9636], ["O", 0.1476, 0.5033, 0.7122], ["Hf", 0.3384, 0.9919, 0.5943], ["O", 0.334, 0.165, 0.5711], ["O", 0.5691, 0.8617, 0.9155], ["O", 0.3175, 0.138, 0.9659], ["O", 0.3045, 0.8408, 0.7515], ["Ca", 0.299, 0.4151, 0.9065], ["Ca", 0.0003, 0.3374, 0.6044], ["Ca", 0.6064, 0.5522, 0.8875], ["O", 0.6517, 0.9423, 0.6797], ["Ca", 0.2131, 0.0387, 0.819], ["O", 0.8216, 0.6304, 0.9077], ["Ca", 0.1123, 0.0884, 0.7038], ["O", 0.5453, 0.3692, 0.8622], ["Ca", 0.6518, 0.1242, 0.6987], ["O", 0.6608, 0.579, 0.7056], ["O", 0.4889, 0.1674, 0.6125], ["O", 0.9692, 0.5909, 0.6764], ["O", 0.4789, 0.0945, 0.8941], ["O", 0.9715, 0.9819, 0.9631], ["O", 0.1907, 0.8421, 0.5698], ["O", 0.4058, 0.095, 0.8392], ["Ca", 0.7878, 0.4708, 0.6476], ["Ca", 0.5706, 0.3198, 0.8209], ["O", 0.4023, 0.6177, 0.6722], ["O", 0.2104, 0.1721, 0.8568], ["Ca", 0.4497, 0.0623, 0.7575], ["O", 0.9872, 0.1398, 0.6232], ["O", 0.7683, 0.3943, 0.8015], ["O", 0.2872, 0.8443, 0.6691], ["O", 0.8232, 0.3397, 0.6193], ["Ca", 0.6382, 0.5904, 0.7473], ["Ca", 0.5832, 0.73, 0.6983], ["Ca", 0.1733, 0.6466, 0.5994], ["O", 0.2847, 0.6345, 0.9183], ["Ca", 0.4422, 0.1019, 0.9364], ["O", 0.8113, 0.2827, 0.7275], ["O", 0.2073, 0.2849, 0.7425], ["O", 0.5235, 0.3477, 0.752], ["Ca", 0.0903, 0.8204, 0.7635], ["O", 0.6222, 0.3335, 0.9622], ["O", 0.4975, 0.0067, 0.5694], ["Ca", 0.2651, 0.6281, 0.7495], ["O", 0.3618, 0.8534, 0.6139], ["Hf", 0.4924, 0.3381, 0.5943], ["Ca", 0.1625, 0.1553, 0.5984], ["Hf", 0.4694, 0.7018, 0.9382], ["O", 0.8547, 0.2028, 0.9642], ["Ca", 0.3783, 0.8654, 0.897], ["O", 0.1884, 0.4896, 0.631], ["Ca", 0.8216, 0.8004, 0.937], ["Ca", 0.0384, 0.7964, 0.8939], ["Ca", 0.1614, 0.288, 0.6525], ["O", 0.8322, 0.6723, 0.5684], ["O", 0.9789, 0.957, 0.9053], ["O", 0.459, 0.6247, 0.7351], ["Ca", 0.8145, 0.4327, 0.7595], ["O", 0.3178, 0.637, 0.5694], ["O", 0.0067, 0.5156, 0.9623], ["O", 0.6448, 0.8085, 0.9635], ["Ca", 0.5366, 0.3309, 0.7057], ["O", 0.0033, 0.216, 0.6842], ["O", 0.4659, 0.1005, 0.7175], ["Ca", 0.0449, 0.351, 0.9436], ["O", 0.0082, 0.4904, 0.5713], ["O", 0.0057, 0.0082, 0.5702], ["O", 0.1188, 0.8036, 0.8091], ["Ca", 0.4323, 0.3594, 0.952], ["O", 0.2798, 0.0897, 0.7771], ["O", 0.6383, 0.4904, 0.6158], ["O", 0.9875, 0.6689, 0.6185], ["O", 0.4861, 0.4786, 0.5698], ["O", 0.3479, 0.2412, 0.9117], ["O", 0.2174, 0.8934, 0.9247], ["Ca", 0.2995, 0.4172, 0.837], ["Ca", 0.0254, 0.1293, 0.8807], ["Ca", 0.0117, 0.8279, 0.5902], ["O", 0.1009, 0.907, 0.7238], ["Ca", 0.8328, 0.9993, 0.5924], ["O", 0.0693, 0.3237, 0.9006], ["Ca", 0.1902, 0.6113, 0.6699], ["Ca", 0.0833, 0.8199, 0.6514], ["Ca", 0.8631, 0.0173, 0.6615], ["Ca", 0.2641, 0.7804, 0.8328], ["Ca", 0.8382, 0.5044, 0.5912]]}, "definitions": "The barrier for holes is the channel's valence edge less the insulator's, and that for electrons is the insulator's conduction edge less the channel's. By our own rule, the glass's valence edge passes over one filled level for every 20 anions, which in oxides usually puts it 0.2 to 0.7 eV under the highest, and with nitrogen can put it further. Its conduction edge passes over up to as many empty levels that are spread over fewer than ten atoms.", "run_times": ["r²SCAN and HSE06 on the channel's crystal (4 atoms): 11 s on 16 vCPUs (Intel Xeon).", "melt, quench and vibrations of the glass with PET-MAD, 6 runs (109 atoms): 2,020 to 2,781 s each on 4 vCPUs (AMD EPYC).", "r²SCAN relaxation of the glass in the DFT code, 6 runs (109 atoms): 121 to 894 s each on 16 vCPUs (AMD EPYC).", "levels of the glass in the DFT code, once with HSE06 and twice with dielectric-dependent PBE0, 6 runs (109 atoms): 330 to 530 s each on 16 vCPUs (AMD EPYC).", "melt and quench of the insulator on the channel with PET-MAD, 10 runs (292 atoms): 1,151 to 2,296 s each on 16 vCPUs (AMD EPYC).", "r²SCAN relaxation of the stack in the DFT code, 10 runs (382 atoms): 377 to 1,140 s each on 16 vCPUs (AMD EPYC, Intel Xeon)."]}